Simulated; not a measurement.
{"formula": "Hg3TeSe2", "space_group": "Cc", "property": "band gap", "method": {"name": "HSE06, without phonons or spin–orbit coupling, but for the values that name the coupling", "program": "dft", "known_error": "In our tests HSE06 closed several narrow gaps, of up to 0.3 eV, and an optical one of 0.75 eV. A zero can also be false where the real crystal has a lower symmetry."}, "notes": ["The calculation keeps the crystal's symmetry, so it could miss a gap that needs orbitals or charges to order, or atoms to pair."], "caution": "The crystal's structure or ground state is in some doubt; see the notes after the results.", "values": {"band_gap_eV": 0.0, "band_gap_with_spin_orbit_eV": 0.0}, "structure": {"cell": {"a": 7.675, "b": 13.309, "c": 7.677, "beta": 109.43}, "sites": [["Hg", "4a", 0, 0.0819, 0], ["Hg", "4a", 0.0135, 0.2422, 0.5057], ["Hg", "4a", 0.0156, 0.4063, 0.0232], ["Te", "4a", 0.3869, 0.0848, 0.1356], ["Se", "4a", 0.3833, 0.2556, 0.6355], ["Se", "4a", 0.3836, 0.4178, 0.1322]], "relaxed_in": "r²SCAN+rVV10", "starting_structure": "a calculated one from the Alexandria database"}, "ground_state": {"method": "r²SCAN+rVV10", "program": "dft", "energy_above_hull_meV_per_atom": 21, "band_gap_eV": 0.0, "band_gap_with_spin_orbit_eV": 0.0, "magnetic_order": "none"}, "notes_on_the_results": {"notes": ["The bands touch, cross or nearly do, so any gap is under 0.05 eV.", "The band edges aren't followed once the gap has closed, so how far the bands overlap or have crossed is unknown.", "When HSE06 is made self-consistent with spin–orbit coupling, any gap is still under 0.05 eV.", "The remaining notes are on the crystal's structure and ground state.", "The ground state's bands, in r²SCAN+rVV10, touch or overlap only slightly, and that functional can close a real gap."]}, "run_times": {"this_property": ["HSE06 single point with band energies (12 atoms, 36 k-points, bands at 1 k-point): 2.6 min on 16 vCPUs (AMD EPYC).", "HSE06+SOC single point with band energies (12 atoms, 36 k-points, bands at 1 k-point): 9.7 min on 32 vCPUs (AMD EPYC).", "Together these used 5.9 vCPU-hours."]}}